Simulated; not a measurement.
{"subject": "Diffusion of one Sb adatom at an A step (with a square microfacet) of Zn(0001)", "series": ["Adatoms at an A step (with a square microfacet) of Zn(0001), in which the adatom changes", "Sb adatoms at an A step (with a square microfacet) of metals' close-packed faces, in which the substrate's metal changes"], "substrate": "The cell has Zn₁₀₈ and one adatom, in 7.78 × 18.63 Å at 90°, and is 25.7 Å high. It was cut from the hcp crystal (a = 2.594 Å in r²SCAN+rVV10, and r²SCAN+rVV10's c/a of 1.881), with close-packed rows along x, and its lowest 54 atoms are held. The slab is the vicinal (1 0 -1 8) face, whose straight steps have no kinks and lie only four or five rows apart. The clean slab was relaxed in each semilocal method, also from one random shake, which found nothing lower by over 0.02 eV. No other reconstruction was tried, whatever the real face does.", "method": {"r²SCAN+rVV10": "Plane-wave PAW in the DFT code, with a cutoff of 450 eV (the middle of a smooth one), 4 × 2 k-points shifted off Γ, Gaussian smearing of 0.15 eV extrapolated to zero, and a dipole correction. Sites and saddles were run without spin, unless a test of each found a lower magnetic state. Each site and saddle is converged to 0.03 eV/Å on DFT's own forces, and each saddle's DFT curvature along its path is negative or nearly zero, unless a doubt says otherwise. Forces had an SCF tolerance of 1e-6 eV an atom, which is looser than the default. Each energy had the default, and the program's search for lower electronic states.", "PBEsol": "Converged in the same way at its own lattice constant (+0.1%), with a cutoff of 420 eV. Its points began at r²SCAN+rVV10's, and it had no search of its own for other sites or paths.", "RPBE": "Converged in the same way at its own lattice constant (+3.2%), with a cutoff of 420 eV. Its points began at r²SCAN+rVV10's, and it had no search of its own for other sites or paths.", "search": "The learned potential PET-MAD-S v1.6.0 and then PET-OMAD-S v1.0.0, corrected to this case's 53 r²SCAN+rVV10 points, proposed the structures. From 18 unlike places it found 5 sites and traced 6 paths between sites, and 1 exchange with one surface atom, of which DFT followed the lowest if it came within about 0.6 eV of the hops. Every energy here is DFT's, but which sites a saddle joins, and the stability of each point in other directions, rest on that corrected potential.", "left_out": "The energies have no zero-point or thermal part, and no spin–orbit coupling. The cell is neutral, and the surface has no defects but those named."}, "known_errors": ["Against 5 measured barriers along steps, r²SCAN+rVV10's median error is 35% (0.27 eV), and against 10 measured Ehrlich–Schwoebel barriers it is 0.15 eV (120% of their mean size), with 0.68 eV the worst. PBEsol's are 39% and 136%, and RPBE's 30% and 98%. Always guessing the median measured value would err by 18% and 0.05 eV (44%), so both miss our marks. It was noticed afterwards that one measured descent probably counts from a trap at the step's brink. Counted so, r²SCAN+rVV10's median error falls to 0.10 eV (85%), which still misses. Real steps have kinks, at which descent can be easier. On flat faces, mostly of metals, r²SCAN+rVV10's barriers have a median error of 26% against 87 measurements, which misses our mark of 20%.", "Against 26 measured adsorption energies of metal atoms, nearly all on metals, r²SCAN+rVV10's median error is 26% (0.53 eV; always guessing the measured median gives 15%), and it binds too strongly in 21. That misses our mark of 10%.", "A harder search from other starts, begun on another potential, was made for 7 random cases of this sort (1 slower one had not ended, and may do worse). It changed none of 27 barriers by over 0.03 eV, and 1 more had a value in only one of the searches. Rearranged structures are only met by chance, and it met one over 0.1 eV below the usual search's lowest in none of those cases.", "In 4 random cases at steps, one more layer with a finer k-mesh and more vacuum changed barriers by a mean of 0.02 eV (4% of their mean size) and at most 0.05 eV, and adsorption energies by a mean of 0.01 eV (1% or less of their mean size) and at most 0.01 eV. It changed one case's Ehrlich–Schwoebel barriers by more, from +0.09 to -0.06 eV by a hop, and from -0.07 to -0.16 by exchange. Wider terraces weren't tried. "], "meanings": "An adsorption energy is from the clean slab and the free atom, and is negative where the atom binds. The terrace's hop runs along the step, between the first and second rows behind the edge's own. A barrier for descending counts from the lowest site at the brink, or from the terrace's if the brink has none. An Ehrlich–Schwoebel barrier is the descent's saddle less that of the terrace's hop. In an exchange the adatom takes the place of an atom of the edge, and pushes it out to the step's foot. Exchange on the terrace and along the foot isn't covered, though on some (100) faces it is the terrace's easier move.", "energies_eV": {"barrier for hopping on the terrace": {"r²SCAN+rVV10": 0.132, "PBEsol": 0.128}, "barrier for hopping along the step's foot": {"r²SCAN+rVV10": 0.561, "PBEsol": 0.508, "RPBE": 0.493}, "barrier for descending by a hop": {"r²SCAN+rVV10": 0.088, "PBEsol": 0.066}, "Ehrlich–Schwoebel barrier, by a hop": {"r²SCAN+rVV10": -0.043, "PBEsol": -0.062, "RPBE": -0.049}, "barrier for descending by exchange": {"r²SCAN+rVV10": 0.088, "PBEsol": 0.066}, "Ehrlich–Schwoebel barrier, by exchange": {"r²SCAN+rVV10": -0.043, "PBEsol": -0.062, "RPBE": -0.049}, "energy at the step's foot, from the terrace": {"r²SCAN+rVV10": -1.143, "PBEsol": -1.063}, "adsorption energy at the step's foot": {"r²SCAN+rVV10": -3.434, "PBEsol": -3.636, "RPBE": -2.714}}, "not_found": ["The barrier for hopping on the terrace isn't given in RPBE, as it only repeated the leading method's site, and has a lower one of its own.", "The barrier for descending by a hop isn't given in RPBE, as its search lost a lower site.", "The barrier for descending by exchange isn't given in RPBE, as its search lost a lower site.", "The energy at the step's foot from the terrace isn't given in RPBE, as its search lost a lower site."], "agreement_between_methods": ["The barrier for hopping along the step's foot spans 0.068 eV among these 3 methods, or 13% of their mean size.", "The adsorption energy at the step's foot spans 0.922 eV among these 3 methods, or 28% of their mean size.", "Of descent by a hop and descent by exchange, the two lie within 0.02 eV in r²SCAN+rVV10 and PBEsol.", "They agree on the sign of each energy that more than one of them gives."], "rates_per_second": {"about": "At 25, 100, 250 and 400 °C, for crossing one copy of that saddle from the site that its barrier counts from, by transition-state theory with no tunnelling or recrossing. Every method takes r²SCAN+rVV10's prefactors, which treat the adatom alone, on a held slab, as a quantum harmonic oscillator. The prefactors haven't been checked against measurements, and an error of 0.1 eV in a barrier changes a rate 49-fold at 25 °C and 5.6-fold at 400 °C.", "hopping on the terrace": {"prefactor": "2.1e12, 2.1e12, 2.1e12, 2.1e12 (from vibrations of 2.0, 2.6 and 4.3 THz at the site, and 2.6 and 4.3 THz across the saddle)", "note": "The barrier is under 3 kT from 250 °C in r²SCAN+rVV10 and PBEsol. The motion is then no longer by separate hops, and the rate is only a scale.", "r²SCAN+rVV10": "1.2e10, 3.4e10, 1.1e11, 2.1e11", "PBEsol": "1.4e10, 3.9e10, 1.2e11, 2.3e11", "fastest_over_slowest": "1.2, 1.1, 1.1, 1.1"}, "hopping along the step's foot": {"prefactor": "2.7e12, 2.7e12, 2.7e12, 2.7e12 (from vibrations of 2.5, 2.9 and 3.8 THz at the site, and 3.0 and 3.4 THz across the saddle)", "r²SCAN+rVV10": "9.0e2, 7.2e4, 1.1e7, 1.7e8", "PBEsol": "7.1e3, 3.8e5, 3.5e7, 4.3e8", "RPBE": "1.3e4, 6.0e5, 4.8e7, 5.5e8", "fastest_over_slowest": "14, 8.3, 4.5, 3.2"}, "descending by a hop": {"prefactor": "2.2e12, 2.2e12, 2.2e12, 2.2e12 (from vibrations of 2.0, 2.6 and 4.3 THz at the site, and 2.4 and 4.4 THz across the saddle)", "note": "The barrier is under 3 kT from 25 °C in PBEsol, and from 100 °C in r²SCAN+rVV10. The motion is then no longer by separate hops, and the rate is only a scale.", "r²SCAN+rVV10": "7.2e10, 1.4e11, 3.1e11, 4.8e11", "PBEsol": "1.7e11, 2.8e11, 5.1e11, 7.0e11", "fastest_over_slowest": "2.4, 2, 1.6, 1.5"}, "descending by exchange": {"prefactor": "2.2e12, 2.2e12, 2.2e12, 2.2e12 (from vibrations of 2.0, 2.6 and 4.3 THz at the site, and 2.4 and 4.4 THz across the saddle)", "note": "The barrier is under 3 kT from 25 °C in PBEsol, and from 100 °C in r²SCAN+rVV10. The motion is then no longer by separate hops, and the rate is only a scale.", "r²SCAN+rVV10": "7.2e10, 1.4e11, 3.1e11, 4.8e11", "PBEsol": "1.7e11, 2.8e11, 5.1e11, 7.0e11", "fastest_over_slowest": "2.4, 2, 1.6, 1.5"}}, "sites_and_saddles_in_r²SCAN+rVV10": {"terrace site": {"nearest_neighbours_A": "1 Zn at 2.60, 1 Zn at 2.62, 1 Zn at 2.68, 1 Zn at 2.91", "distance_beyond_the_edge's_row_A": -3.02, "height_over_the_edge's_row_A": 2.3, "most_displaced_atom_of_the_slab": "Zn, by 0.38 Å", "adatom's_Bader_charge_e": -0.23, "adatom's_Hirshfeld_moment_muB": 0.0, "change_in_the_work_function_eV": 0.09, "atoms_around_the_adatom_A": "Sb 0.00 0.00 0.00; Zn -0.87 1.66 -1.80; Zn 0.68 -0.85 -2.39; Zn 1.87 1.35 -1.36; Zn -1.95 -0.77 -2.02; Zn 0.53 3.72 -1.28; Zn 3.25 -0.74 -2.26; Zn -3.40 1.45 -1.74; Zn -0.70 -2.89 -2.93"}, "saddle on the terrace": {"energy_over_the_terrace_site_eV": 0.132, "nearest_neighbours_A": "1 Zn at 2.57, 2 Zn at 2.68", "distance_beyond_the_edge's_row_A": -2.93, "height_over_the_edge's_row_A": 2.25, "most_displaced_atom_of_the_slab": "Zn, by 0.53 Å", "adatom's_Bader_charge_e": -0.21, "adatom's_Hirshfeld_moment_muB": 0.0, "change_in_the_work_function_eV": 0.07, "adatom's_rough_share_of_the_motion_along_the_path": 0.56, "atoms_around_the_adatom_A": "Sb 0.00 0.00 0.00; Zn 0.00 1.64 -1.98; Zn -1.34 -1.00 -2.10; Zn 1.34 -1.00 -2.09; Zn -2.56 1.25 -1.52; Zn 2.57 1.25 -1.52; Zn 1.36 3.67 -1.26; Zn -1.35 3.67 -1.26; Zn 0.00 -3.01 -2.93"}, "saddle of the descent by a hop": {"energy_over_the_terrace_site_eV": 0.088, "nearest_neighbours_A": "2 Zn at 2.61, 1 Zn at 2.68, 1 Zn at 3.09", "distance_beyond_the_edge's_row_A": -1.69, "height_over_the_edge's_row_A": 2.18, "most_displaced_atom_of_the_slab": "Zn, by 0.33 Å", "adatom's_Bader_charge_e": -0.18, "adatom's_Hirshfeld_moment_muB": 0.0, "change_in_the_work_function_eV": 0.08, "adatom's_rough_share_of_the_motion_along_the_path": 0.62, "atoms_around_the_adatom_A": "Sb 0.00 0.00 0.00; Zn 1.42 0.11 -2.19; Zn -1.42 0.11 -2.19; Zn 0.00 2.32 -1.35; Zn 0.00 -2.10 -2.26; Zn 2.63 2.36 -1.57; Zn -2.63 2.36 -1.57; Zn 2.61 -2.08 -2.50; Zn -2.61 -2.08 -2.50"}, "site at the step's foot": {"energy_over_the_terrace_site_eV": -1.143, "nearest_neighbours_A": "1 Zn at 2.66, 1 Zn at 2.67, 1 Zn at 2.80, 2 Zn at 2.85", "distance_beyond_the_edge's_row_A": 2.39, "height_over_the_edge's_row_A": 0.38, "most_displaced_atom_of_the_slab": "Zn, by 0.21 Å", "adatom's_Bader_charge_e": -0.26, "adatom's_Hirshfeld_moment_muB": 0.0, "change_in_the_work_function_eV": 0.05, "atoms_around_the_adatom_A": "Sb 0.00 0.00 0.00; Zn 1.36 -2.13 -0.85; Zn -1.36 -2.13 -0.85; Zn 0.00 2.14 -1.80; Zn 1.35 0.00 -2.52; Zn -1.35 0.00 -2.52; Zn 0.00 -2.18 -3.28; Zn 2.60 2.19 -2.07; Zn -2.60 2.19 -2.07"}, "saddle along the step's foot": {"energy_over_the_terrace_site_eV": -0.582, "nearest_neighbours_A": "1 Zn at 2.66, 2 Zn at 2.75, 1 Zn at 2.76", "distance_beyond_the_edge's_row_A": 2.8, "height_over_the_edge's_row_A": 0.21, "most_displaced_atom_of_the_slab": "Zn, by 0.35 Å", "adatom's_Bader_charge_e": -0.25, "adatom's_Hirshfeld_moment_muB": 0.0, "change_in_the_work_function_eV": 0.04, "adatom's_rough_share_of_the_motion_along_the_path": 0.78, "atoms_around_the_adatom_A": "Sb 0.00 0.00 0.00; Zn 0.00 -2.53 -0.83; Zn -1.34 1.68 -1.71; Zn 1.35 1.68 -1.71; Zn 0.00 -0.43 -2.73; Zn -2.60 -0.42 -2.52; Zn 2.60 -0.42 -2.53; Zn -2.60 -2.60 -0.92; Zn 2.61 -2.60 -0.92; Zn 0.00 3.88 -1.42"}}, "clean_surface": {"work_function_eV": {"r²SCAN+rVV10": 4.3, "PBEsol": 4.27, "RPBE": 3.96}}, "free_atom": {"moment_muB": {"r²SCAN+rVV10": 3.0, "PBEsol": 3.0, "RPBE": 3.0}}, "run_times": ["r²SCAN+rVV10 relaxation of a bulk metal in the DFT code (2 atoms): 10 s on 8 vCPUs (AMD EPYC).", "r²SCAN+rVV10 relaxation of a clean slab (108 atoms): 30 s on one H100.", "search for sites and paths on the learned potential PET-MAD-S v1.6.0 (109 atoms): 740 s on 8 vCPUs (Intel Xeon).", "r²SCAN+rVV10 single points that steer the search in the DFT code, 8 runs (109 atoms): 15 to 22 s each on one H100.", "search for sites and paths on the learned potential PET-OMAD-S v1.0.0, corrected to the DFT points so far, 5 runs (109 atoms): 162 to 402 s each on 8 vCPUs (AMD EPYC, Intel Xeon).", "r²SCAN+rVV10 points that settle a minimum, and its search for lower states, in the DFT code, 3 runs (109 atoms): 29 to 37 s each on one H100.", "r²SCAN+rVV10 points that settle a saddle, and its search for lower states, in the DFT code, 7 runs (109 atoms): 33 to 58 s each on one H100.", "r²SCAN+rVV10 single point of a clean slab, with the search for lower states, in the DFT code (108 atoms): 27 s on one H100.", "r²SCAN+rVV10 states of a free atom in the DFT code (1 atoms): 40 s on 8 vCPUs (AMD EPYC).", "r²SCAN+rVV10 single points for the adatom's vibrations in the DFT code, 5 runs (109 atoms): 23 to 32 s each on one H100.", "PBEsol relaxation of a bulk metal in the DFT code (2 atoms): 8 s on 8 vCPUs (AMD EPYC).", "PBEsol relaxation of a clean slab, 2 runs (108 atoms): 9 to 20 s each on one H100.", "PBEsol single point of a clean slab, with the search for lower states, in the DFT code (108 atoms): 20 s on one H100.", "PBEsol states of a free atom in the DFT code (1 atoms): 12 s on 8 vCPUs (AMD EPYC).", "PBEsol points that settle a minimum, and its search for lower states, in the DFT code, 2 runs (109 atoms): 25 to 52 s each on one H100.", "PBEsol points that settle a saddle, and its search for lower states, in the DFT code, 6 runs (109 atoms): 26 to 48 s each on one H100.", "RPBE relaxation of a bulk metal in the DFT code (2 atoms): 8 s on 8 vCPUs (AMD EPYC).", "RPBE relaxation of a clean slab, 2 runs (108 atoms): 11 to 21 s each on one H100.", "RPBE single point of a clean slab, with the search for lower states, in the DFT code (108 atoms): 20 s on one H100.", "RPBE states of a free atom in the DFT code (1 atoms): 14 s on 8 vCPUs (AMD EPYC).", "RPBE points that settle a minimum, and its search for lower states, in the DFT code, 2 runs (109 atoms): 33 to 48 s each on one H100.", "RPBE points that settle a saddle, and its search for lower states, in the DFT code, 6 runs (109 atoms): 40 to 186 s each on one H100."]}